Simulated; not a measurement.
{"formula": "Al4CO4", "space_group": "Cmc2_1", "property": "pair of antisites", "of": {"defect": "C and O on each other's sites", "charge": 0}, "method": {"name": "r²SCAN supercell, relaxed in a fixed cell", "program": "dft", "known_error": "It wasn't checked against measurement; in seven tests a larger cell changed it by up to 0.34 eV, and may change it by more where the two atoms aren't neighbours or leave their sites."}, "notes": ["Two nearby atoms of unlike elements, from among C and O, were exchanged in a supercell of 72 atoms that repeats every 10.3 Å, and all atoms were relaxed in the fixed cell.", "Only the neutral defect was calculated, though in a crystal with a gap a charged one may cost less.", "An element's sites are numbered in the order in which the structure lists them.", "The remaining notes are on the crystal's structure and ground state.", "The gap in r²SCAN is typically 20 to 30% too narrow, by our tests."], "values": {"energy_to_exchange_two_nearby_atoms_eV": 3.8}, "structure": {"cell": {"a": 5.737, "b": 8.538, "c": 9.095}, "sites": [["Al", "4a", 0, 0.0619, 0], ["Al", "4a", 0, 0.3986, 0.0804], ["Al", "8b", 0.2288, 0.3359, 0.7904], ["C", "4a", 0, 0.1952, 0.1747], ["O", "4a", 0, 0.1952, 0.8448], ["O", "4a", 0, 0.4419, 0.7008], ["O", "8b", 0.2449, 0.0652, 0.4661]], "relaxed_in": "r²SCAN", "starting_structure": "a measured one from the Crystallography Open Database"}, "ground_state": {"method": "r²SCAN", "program": "dft", "energy_above_hull_meV_per_atom": 0, "magnetic_order": "none"}, "notes_on_the_results": {"notes": ["The cheapest pair is C–O1 (3.00 Å), whose exchange takes 3.80 eV.", "The mean distance to the atoms that were nearest to each site goes from 1.92 to 2.16 Å with O on C's site and from 1.84 to 1.86 Å with C on O1's site. The distances that shorten by 0.4 Å or more, to under 3.6 Å, are 1 Al–C from 2.76 to 2.05 Å, 1 Al–C from 3.68 to 3.18 Å and 1 O–O from 3.11 to 2.67 Å.", "The crystal's gap in r²SCAN is 4.34 eV, and the swap leaves 2.0 electrons in it, about 0.5 eV above the valence band, and 4.0 electrons in it, about 1.5 eV above the valence band. Further filled levels lie up to about 0.2 eV above the valence band.", "A learned potential (PET-OMat) gave DFT its first guesses, and found no other low minimum by pushing the atoms around this pair, leaving aside any in which it goes back. Also relaxed: C–O3 (3.15 Å), 0.02 eV higher; C–O2 (3.11 Å), 0.56 eV higher; C–O3 (3.20 Å), 0.75 eV higher; C–O1 (3.39 Å), 1.02 eV higher. A further pair was relaxed only with that potential, which puts C–O3 (3.24 Å) higher, though it can misrank them. The relaxation kept any symmetry that the pair has, which may be all that stops its atoms from going back."]}, "run_times": {"this_property": ["The learned potential PET-OMat, relaxations of a supercell with an antisite pair (72 atoms, 6 defect positions): 53 s on 16 vCPUs (Intel Xeon).", "r²SCAN relaxation in a fixed cell, 6 runs (72 atoms, 9 k-points): from 35 s (4 steps) to 2.8 min (6 steps) on 16 vCPUs (AMD EPYC), summing to 10 min.", "r²SCAN single point, 12 runs (72 atoms): from 24 s (3×3×3 k-mesh) to 94 s (9 k-points, spin-polarised) on 16 vCPUs, summing to 9.8 min.", "r²SCAN single point, 2 runs (18 atoms): 7 s (36 k-points) and 10 s (108 k-points) on 4 vCPUs (AMD EPYC).", "Together these used 5.6 vCPU-hours.", "Its runs, timed or not, include those on the perfect crystal."]}}